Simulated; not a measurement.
{"formula": "BSe2", "space_group": "P2_1/c", "property": "relaxed structure and formation energy", "method": {"name": "r²SCAN+rVV10", "program": "dft", "known_error": "On crystals of molecules or chains in our tests, it missed measured formation enthalpies by 0.07 eV per atom and volumes by 3% on average. Its competing phases and elements may have used any of our builds. Put on one zero, their energies agreed within 0.13 meV per atom in nine of ten, but about one magnetic run in fifty ended in another state."}, "notes": ["A learned potential took the relaxation's first steps, and DFT finished it. No distortion of lower symmetry was looked for, except any that an order of spins or orbitals brings, so the crystal may be unstable against one.", "The hull is built from a list of measured and predicted phases of these elements, in the same method. Most of those were relaxed by a learned potential and then loosely by DFT, which in a few left the potential's cell as it was.", "A label such as B1 counts that element's sites, in the structure's order.", "Our list of phases has no other structure of this formula, so none was compared.", "The gap in r²SCAN+rVV10 is typically 20 to 30% too narrow, by our tests."], "structure": {"cell": {"a": 7.234, "b": 11.209, "c": 8.024, "beta": 118.05}, "sites": [["B", "4e", 0.0156, 0.1319, 0.251], ["B", "4e", 0.1819, 0.6343, 0.767], ["Se", "4e", 0.0778, 0.1981, 0.7592], ["Se", "4e", 0.2487, 0.5763, 0.2766], ["Se", "4e", 0.251, 0.0348, 0.2758], ["Se", "4e", 0.4047, 0.7371, 0.7879]], "relaxed_in": "r²SCAN+rVV10", "before_relaxation": {"source": "a calculated one from the Materials Project", "space_group": "P2_1/c", "cell": {"a": 7.422, "b": 11.257, "c": 8.416, "beta": 117.83}, "sites": [["B", "4e", 0.0158, 0.1328, 0.2517], ["B", "4e", 0.1776, 0.6334, 0.7682], ["Se", "4e", 0.0764, 0.1978, 0.7588], ["Se", "4e", 0.2427, 0.578, 0.2764], ["Se", "4e", 0.2457, 0.0353, 0.277], ["Se", "4e", 0.3957, 0.736, 0.7897]]}}, "values": {"formation_energy_eV_per_atom": -0.17, "energy_above_hull_meV_per_atom": 0, "cohesive_energy_eV_per_atom": 4.07, "band_gap_eV": 1.94, "gap_is_direct": false, "least_direct_gap_eV": 2.0, "density_g_per_cm3": 3.9, "volume_Å3_per_atom": 23.93, "magnetic_order": "none", "dimensions_of_bonding": 1, "is_polar": false, "nearest_neighbours_Å": {"B–Se": 1.92}, "neighbours": {"B1": "3 Se (1 at 1.92 and 2 at 1.95 Å)", "B2": "3 Se (1 at 1.92, 1 at 1.93 and 1 at 1.95 Å)", "Se1": "2 B at 1.93 and 1.95 Å (99° apart)", "Se2": "1 B at 1.92 Å and 1 Se at 2.36 Å (B–Se–Se 99°)", "Se3": "2 B at 1.95 Å (110° apart)", "Se4": "1 B at 1.92 Å and 1 Se at 2.36 Å (B–Se–Se 99°)"}, "lowest_mixture_of_other_formulas": [{"formula": "BSe", "space_group": "C2/m", "share_of_atoms": 0.667, "formation_energy_eV_per_atom": -0.238, "structure_is_from": "our own calculations"}, {"formula": "Se", "share_of_atoms": 0.333}], "energy_above_that_mixture_meV_per_atom": -11}, "notes_on_the_results": {"notes": ["Through its 3 Se, each B shares corners with 2 B (B–Se–B 99 to 110°).", "The strongest bonds, judged by their lengths, form chains, and the shortest contact between those is B–B at 3.71 Å.", "The formation energy is relative to α-rhombohedral B and trigonal Se.", "No moments survive from a start with parallel spins.", "The band gap is indirect, from Γ to the zone-boundary point k = (0.5, 0, 0). The least direct gap lies at a point near k = (0.27, 0, −0.05). Here k is in the reciprocal axes of the conventional cell."]}, "run_times": {"relaxation_and_ground_state": ["The learned potential PET-MAD, first guess at the structure, which DFT may not use (24 atoms): 16 s on 4 vCPUs (AMD EPYC).", "r²SCAN+rVV10 single point (24 atoms, 20 k-points, spin-polarised): 23 s on 4 vCPUs (AMD EPYC 9R45).", "r²SCAN+rVV10 relaxation, 3 runs (24 atoms): from 7 s (18 k-points, 3 steps) to 36 s (20 k-points, 10 steps) on 16 vCPUs, summing to 62 s.", "r²SCAN+rVV10 single point with band energies (24 atoms, 18 k-points, bands at 69 k-points): 3 s on one H100 GPU.", "r²SCAN+rVV10 single point with band energies, 2 runs (24 atoms, 18 k-points): 14 s (bands at 10 k-points) and 45 s (bands at 23 k-points) on 4 vCPUs.", "Together these used 23 vCPU-minutes and 3 s of an H100."]}}